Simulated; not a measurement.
{"formula": "La2Se3", "space_group": "R-3c", "property": "spin–orbit splittings at the band edges", "method": {"name": "r²SCAN with spin–orbit coupling", "program": "dft", "known_error": "In our tests on 11 semiconductors with no atom heavier than tellurium, r²SCAN's split-off energies were typically 5% under the measured ones (in Carrier and Wei, arXiv:cond-mat/0403409), while its gaps are usually too narrow, and its spin splittings have had only one test against measurement (Sakano et al., arXiv:1205.3005)."}, "notes": ["The bands, and so the gap, were made self-consistent with spin–orbit coupling, with no atom moved.", "The crystal has an inversion, which with time reversal keeps every level twofold, so no band's spins are split.", "Coordinates of k are in the reciprocal axes of the conventional cell.", "The remaining notes are on the crystal's structure and ground state.", "The gap in r²SCAN+rVV10 is typically 20 to 30% too narrow, by our tests."], "caution": "The crystal's structure or ground state is in some doubt; see the notes after the results.", "structure": {"cell": {"a": 7.622, "c": 19.794}, "sites": [["La", "12c", 0, 0, 0.1457], ["Se", "18e", 0.2946, 0, 0.25]], "relaxed_in": "r²SCAN+rVV10", "starting_structure": "a calculated one from the Alexandria database"}, "values": {"r²SCAN_gap_without_the_coupling_eV": 2.71, "r²SCAN_gap_with_the_coupling_eV": 2.63, "valence_top_at": "Γ", "conduction_bottom_at": "near k = (0.29, 0.29, 0)", "valence_spin_splitting_meV": 0, "valence_spin_splitting_coefficient_α_eV_Å": 0, "conduction_spin_splitting_meV": 0, "conduction_spin_splitting_coefficient_α_eV_Å": 0}, "measured": ["Measured on La2Se3 (I-43d): band gap 2.3 eV."], "ground_state": {"method": "r²SCAN+rVV10", "program": "dft", "energy_above_hull_meV_per_atom": 110, "magnetic_order": "none"}, "notes_on_the_results": {"notes": ["Without the coupling, neither edge is a threefold level that lies clear of the other bands, so no split-off energy is given.", "The remaining notes are on the crystal's structure and ground state.", "The crystal lies 110 meV per atom above another structure of this formula, one built by analogy with a form of Pm₂Se₃, in space group Pnma."]}, "run_times": {"this_property": ["r²SCAN single point, 2 runs (10 atoms): 5 s (3×3×3 k-mesh) and 10 s (5×5×5 k-mesh) on 4 vCPUs (Intel Xeon).", "r²SCAN single point with band energies, 3 runs (10 atoms, 3×3×3 k-mesh): from 6 s (bands at 11 k-points) to 25 s (bands at 40 k-points) on 4 vCPUs (Intel Xeon), summing to 53 s.", "r²SCAN+SOC single point with band energies (10 atoms, 3×3×3 k-mesh, with a search for the band edges over many further k-points): 6 s on 16 vCPUs (AMD EPYC).", "Together these used 6.1 vCPU-minutes."]}}